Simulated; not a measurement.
{"formula": "Mg2Ni6BC", "space_group": "Fm-3m", "property": "magnetic ground state among collinear orders", "method": {"name": "r²SCAN", "program": "dft", "known_error": "On metals of V to Ni other than oxides and halides in our tests, it told rightly whether a magnet has a net moment or is an antiferromagnet in 82 of 96, made strong magnets' net moments 14% too large on average, and gave moments to 13 of 22 that have no magnetic order. Its competing phases and elements may have used any of our builds. Put on one zero, their energies agreed within 0.13 meV per atom in nine of ten, but about one magnetic run in fifty ended in another state."}, "notes": ["The moments are spins alone, and a site's is that within a sphere whose radius is about 0.4 of its atom's shortest bond.", "Moments that are too large can reverse the polarisation's sign, as they do in iron.", "In our tests r²SCAN made most magnetic metals' net moments too large, a few by over half. A weak moment can be several times too large, and even a large one may not be real."], "caution": "Some of these results are doubtful; see the notes after them.", "structure": {"cell": {"a": 7.614}, "sites": [["Mg", "8c", 0.25, 0.25, 0.25], ["Ni", "24e", 0.2537, 0, 0], ["B", "4a", 0, 0, 0], ["C", "4b", 0.5, 0.5, 0.5]], "relaxed_in": "r²SCAN", "starting_structure": "a calculated one from the Alexandria database"}, "values": {"magnetic_order": "ferromagnetic", "kind_of_order_is_decided_in_this_method": false, "net_moment_μB_per_formula_unit": 1.25, "magnetisation_T": 0.13, "site_moments_μB": {"Ni": 0.19, "C": 0.04}, "spin_polarisation_at_fermi_level_percent": -45, "list_of_orders": [{"order": "parallel spins", "energy_meV_per_magnetic_atom": 0}, {"order": "no moments", "energy_meV_per_magnetic_atom": 1.4}]}, "ground_state": {"method": "r²SCAN", "program": "dft", "energy_above_hull_meV_per_atom": 70}, "notes_on_the_results": {"notes": ["By their coarse meshes of k-points, the list's energies can be several meV off.", "The polarisation is averaged over about 0.1 eV, and is negative since it favours the minority spin.", "The magnetic order is undecided, since the lowest states are too close to rank with confidence. One of them has no moments, and the values are for another. DFT often gives a metal weak moments that the real one lacks, so this one's may not be real.", "This is the lowest state found from ten collinear starts. The list's distances and energies, per Ni, are from rougher runs with fewer k-points, on the structure relaxed from parallel spins. With the full k-points, and relaxed only where that promised a gain, the best other state lies 2.7 meV per Ni higher."]}}